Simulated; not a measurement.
{"formula": "Ag5Ga7", "space_group": "C2/m", "property": "electric field gradients and quadrupole couplings", "method": {"name": "r²SCAN", "program": "dft", "known_error": "In our tests on 74 crystals, 83 quadrupole couplings of various elements lay typically 10% from the measured ones, and within 25% four times in five, though small ones can be far off."}, "notes": ["The gradients are for atoms at rest. Vzz is the tensor's principal value of largest size. A coupling is the size of eQVzz/h, for the isotope's tabulated quadrupole moment Q (Stone, IAEA, INDC(NDS)-0833, 2021). A site's number counts its element's sites in the structure's order."], "caution": "Some of these results are doubtful; see the notes after them.", "values": {"sites": {"Ag1": {"Vzz_1e21_V_per_m2": -5.36, "asymmetry": 0.95}, "Ag2": {"Vzz_1e21_V_per_m2": 2.56, "asymmetry": 0.55}, "Ag3": {"Vzz_1e21_V_per_m2": -4.56, "asymmetry": 0.26}, "Ga1": {"Vzz_1e21_V_per_m2": -8.0, "asymmetry": 0.94, "Vzz_axis": "at 34° to its shortest bond (to Ga)", "isotope": "69Ga", "quadrupole_coupling_size_MHz": 33.1, "highest_NQR_line_MHz": 18.8}, "Ga2": {"Vzz_1e21_V_per_m2": -4.7, "asymmetry": 0.17, "Vzz_axis": "at 25° to its shortest bond (to Ag)", "isotope": "69Ga", "quadrupole_coupling_size_MHz": 19.4, "highest_NQR_line_MHz": 9.76}, "Ga3": {"Vzz_1e21_V_per_m2": 3.81, "asymmetry": 0.58, "Vzz_axis": "along b", "isotope": "69Ga", "quadrupole_coupling_size_MHz": 15.7, "highest_NQR_line_MHz": 8.3}, "Ga4": {"Vzz_1e21_V_per_m2": 3.65, "asymmetry": 0.87, "Vzz_axis": "along b (towards a neighbouring Ga)", "isotope": "69Ga", "quadrupole_coupling_size_MHz": 15.1, "highest_NQR_line_MHz": 8.43}}}, "structure": {"cell": {"a": 13.347, "b": 3.003, "c": 11.851, "beta": 112.61}, "sites": [["Ag", "2a", 0, 0, 0], ["Ag", "4i", 0.1637, 0, 0.3919], ["Ag", "4i", 0.2218, 0, 0.174], ["Ga", "2d", 0, 0.5, 0.5], ["Ga", "4i", 0.0408, 0, 0.7578], ["Ga", "4i", 0.173, 0, 0.6272], ["Ga", "4i", 0.3492, 0, 0.0385]], "relaxed_in": "r²SCAN", "starting_structure": "a calculated one from the Alexandria database"}, "ground_state": {"method": "r²SCAN", "program": "dft", "energy_above_hull_meV_per_atom": 123, "magnetic_order": "none"}, "notes_on_the_results": {"notes": ["At Ga4, a coarser mesh of k-points changes the gradient by 8%.", "By Löwdin's projections, Ga1's p orbital along the axis of Vzz holds 0.68 electrons, and the two across it 0.57 each on average; Ga2's p orbital along the axis of Vzz holds 0.72 electrons, and the two across it 0.60 each on average; Ga3's p orbital along the axis of Vzz holds 0.69 electrons, and the two across it 0.85 each on average. These counts move charge from anions to cations, so they compare only between sites with like neighbours, and to about 0.03 electron. In our tests an imbalance of under 0.2 electron followed the gradient poorly.", "At Ag1, Ag2 and Ag3, a coarser mesh of k-points may change the gradient by up to a quarter, or by 0.04 × 10²¹ V/m² where it is small.", "Where the asymmetry is near 1, Vzz's sign and axis say little."]}, "run_times": {"this_property": ["r²SCAN single point with electric field gradients, 2 runs (12 atoms): 17 s (432 k-points) and 27 s (900 k-points) on 16 vCPUs (Intel Xeon).", "r²SCAN single point (12 atoms, 432 k-points): 21 s on 16 vCPUs (Intel Xeon).", "Together these used 17 vCPU-minutes."]}}